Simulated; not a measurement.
{"formula": "Cs2PdICl3", "space_group": "Amm2", "property": "Bader charges", "method": {"name": "r²SCAN+rVV10, with Bader's analysis of the density", "program": "our DFT code", "known_error": "In our tests on over 100 crystals, our DFT code's and VASP's mean charges of an element differed by 0.01 e in the median, and by about 0.3 e at most, in perchlorates, where our DFT code's match a calculation with all the electrons."}, "notes": ["A Bader charge is not an oxidation state: in a salt it's usually smaller, and in an alloy it also counts how the atoms share the space.", "Our own script averages the atoms' charges, and gives any maximum of the density on a bond between two like atoms of a non-metal or metalloid to those atoms.", "The values leave out spin–orbit coupling.", "The remaining notes are on the crystal's structure and ground state.", "In our tests on compounds of Rh, Ir, Pd, Pt or Au with oxygen or a halogen, the gap in r²SCAN+rVV10 was typically 30 to 50% narrower than HSE06's, which may itself be too wide."], "structure": {"cell": {"a": 4.72, "b": 11.359, "c": 9.925}, "sites": [["Cs", "4d", 0, 0.2261, 0], ["Pd", "2b", 0.5, 0, 0.2581], ["I", "2b", 0.5, 0, 0.5205], ["Cl", "2b", 0.5, 0, 0.0195], ["Cl", "4e", 0.5, 0.2042, 0.256]], "relaxed_in": "r²SCAN+rVV10", "starting_structure": "a calculated one, made by putting other elements into a structure from the Materials Project or the Crystallography Open Database and relaxing it with the learned potential PET-OMat"}, "values": {"mean_charges_e": {"Cs": 0.86, "Pd": 0.51, "I": -0.38, "Cl": -0.61}, "mean_basin_volumes_Å3": {"Cs": 37.7, "Pd": 24.8, "I": 49.9, "Cl": 32.1}}, "ground_state": {"method": "r²SCAN+rVV10", "program": "our DFT code", "energy_above_hull_meV_per_atom": 28, "magnetic_order": "none"}, "notes_on_the_results": {"notes": ["The basins leave out 7% of the cell, where the density is under 0.001 electrons per bohr³."]}, "run_times": {"this_property": ["Our DFT code, r²SCAN+rVV10 single point with Bader charges (7 atoms, 144 k-points): 18 s on 4 vCPUs (AMD EPYC)."]}}